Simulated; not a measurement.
{"series": "on Si(100)-(2×1), with one H on each dimer atom: a precursor of Zr swaps NMe₂ for the hydrogen of Si–H", "what_changes": "the rest of the precursor", "about": "These values are gathered from the members' own records, and the series may have further members that aren't given here. A pair of members is compared in the methods that have both. The methods disagree on it if two put it in opposite orders, each by more than any stated margin, and it's otherwise too close to tell if one is within that margin. Signs are counted likewise. A percentage is null where the mean size is within the margin. Agreement between methods doesn't show that they're right.", "quantities": [{"quantity": "the adsorption energy, in eV", "methods_and_checks": [{"for": ["Zr(NMe₂)₄"], "about": "Plane-wave PAW DFT on slabs in VASP 6.6.1, with no zero-point terms. A learned potential proposed the structures, r²SCAN+rVV10 converged them, and any other method is a single point on those. This sort of step hasn't been checked against measurements. Where 17 of our saddles' energies from the gas were set against experiments, mostly for small molecules on silicon and metals, r²SCAN+rVV10 was off by 0.38 eV on average (70% of their mean size), and too low in 16. On the same structures the error was 0.30 eV (55%) in rev-vdW-DF2, 0.28 eV (51%) in RPBE. These checks, and any counts of repeated searches, are from calculations in our DFT code, another code. On our DFT code's structures for 81 cases, VASP's barriers and energies differed from that code's by a mean 0.016 eV in r²SCAN+rVV10 (1.4% of their mean size), by 0.009 eV or less in HSE06-D3(BJ) and RPBE (under 1%), and by 0.031 eV in rev-vdW-DF2 (3%). In the 38 quickest of 64 cases that were repeated whole, r²SCAN+rVV10's values differed by a median 0.013 eV (1%). But three of those searches ended with another path or site, and had values up to fourfold, or 1.5 eV, apart. RPBE has no dispersion term, so can put a state that dispersion binds, as it does a large adsorbed molecule, far too high. The methods' agreement is therefore also counted without it. A value “on a cluster” is a hybrid's on the slab, corrected to the named method on a cluster that is cut from it, and so isn't independent of that hybrid's."}, {"for": ["ZrCp(NMe₂)₃"], "about": "Plane-wave PAW DFT on slabs in VASP 6.6.1, with no zero-point terms. A learned potential proposed the structures, r²SCAN+rVV10 converged them, and any other method is a single point on those. This sort of step hasn't been checked against measurements. Where 17 of our saddles' energies from the gas were set against experiments, mostly for small molecules on silicon and metals, r²SCAN+rVV10 was off by 0.38 eV on average (70% of their mean size), and too low in 16. On the same structures the error was 0.30 eV (55%) in rev-vdW-DF2, 0.28 eV (51%) in RPBE. These checks, and any counts of repeated searches, are from calculations in our DFT code, another code. On our DFT code's structures for 81 cases, VASP's barriers and energies differed from that code's by a mean 0.016 eV in r²SCAN+rVV10 (1.4% of their mean size), by 0.009 eV or less in HSE06-D3(BJ) and RPBE (under 1%), and by 0.031 eV in rev-vdW-DF2 (3%). In the 38 quickest of 64 cases that were repeated whole, r²SCAN+rVV10's values differed by a median 0.013 eV (1%). But three of those searches ended with another path or site, and had values up to fourfold, or 1.5 eV, apart. RPBE has no dispersion term, so can put a state that dispersion binds, as it does a large adsorbed molecule, far too high. The methods' agreement is therefore also counted without it."}], "members": [{"member": "Zr(NMe₂)₄", "r²SCAN+rVV10": -0.7, "HSE06-D3(BJ)": -0.82, "rev-vdW-DF2": -0.69, "RPBE": 0.48, "ωB97M-V on a cluster": -0.78}, {"member": "ZrCp(NMe₂)₃", "r²SCAN+rVV10": -0.7, "HSE06-D3(BJ)": -0.82, "rev-vdW-DF2": -0.7, "RPBE": 0.5}], "agreement": {"margin": 0.03, "all methods but RPBE and ωB97M-V on a cluster": {"on_each_member's_sign": {"agree": 2, "disagree": 0}, "on_each_pair's_order": {"agree": 0, "disagree": 0, "too_close_to_tell": 1}}, "all methods": {"on_each_member's_sign": {"agree": 0, "disagree": 2}, "on_each_pair's_order": {"agree": 0, "disagree": 0, "too_close_to_tell": 1}}, "HSE06-D3(BJ) against r²SCAN+rVV10": {"on_each_member's_sign": {"agree": 2, "disagree": 0}, "on_each_pair's_order": {"agree": 0, "disagree": 0, "too_close_to_tell": 1}, "mean_difference": -0.12, "mean_absolute_difference_as_percent_of_the_mean_size": 17.1, "mean_absolute_difference_in_changes_between_members_as_percent_of_their_mean_size": null}, "rev-vdW-DF2 against r²SCAN+rVV10": {"on_each_member's_sign": {"agree": 2, "disagree": 0}, "on_each_pair's_order": {"agree": 0, "disagree": 0, "too_close_to_tell": 1}, "mean_difference": 0.005, "mean_absolute_difference_as_percent_of_the_mean_size": 0.7, "mean_absolute_difference_in_changes_between_members_as_percent_of_their_mean_size": null}, "RPBE against r²SCAN+rVV10": {"on_each_member's_sign": {"agree": 0, "disagree": 2}, "on_each_pair's_order": {"agree": 0, "disagree": 0, "too_close_to_tell": 1}, "mean_difference": 1.19, "mean_absolute_difference_as_percent_of_the_mean_size": 170.0, "mean_absolute_difference_in_changes_between_members_as_percent_of_their_mean_size": null}}}, {"quantity": "the reaction energy, in eV", "methods_and_checks": [{"for": ["Zr(NMe₂)₄"], "about": "Plane-wave PAW DFT on slabs in VASP 6.6.1, with no zero-point terms. A learned potential proposed the structures, r²SCAN+rVV10 converged them, and any other method is a single point on those. This sort of step hasn't been checked against measurements. Where 17 of our saddles' energies from the gas were set against experiments, mostly for small molecules on silicon and metals, r²SCAN+rVV10 was off by 0.38 eV on average (70% of their mean size), and too low in 16. On the same structures the error was 0.30 eV (55%) in rev-vdW-DF2, 0.28 eV (51%) in RPBE. These checks, and any counts of repeated searches, are from calculations in our DFT code, another code. On our DFT code's structures for 81 cases, VASP's barriers and energies differed from that code's by a mean 0.016 eV in r²SCAN+rVV10 (1.4% of their mean size), by 0.009 eV or less in HSE06-D3(BJ) and RPBE (under 1%), and by 0.031 eV in rev-vdW-DF2 (3%). In the 38 quickest of 64 cases that were repeated whole, r²SCAN+rVV10's values differed by a median 0.013 eV (1%). But three of those searches ended with another path or site, and had values up to fourfold, or 1.5 eV, apart. RPBE has no dispersion term, so can put a state that dispersion binds, as it does a large adsorbed molecule, far too high. The methods' agreement is therefore also counted without it. A value “on a cluster” is a hybrid's on the slab, corrected to the named method on a cluster that is cut from it, and so isn't independent of that hybrid's."}, {"for": ["ZrCp(NMe₂)₃"], "about": "Plane-wave PAW DFT on slabs in VASP 6.6.1, with no zero-point terms. A learned potential proposed the structures, r²SCAN+rVV10 converged them, and any other method is a single point on those. This sort of step hasn't been checked against measurements. Where 17 of our saddles' energies from the gas were set against experiments, mostly for small molecules on silicon and metals, r²SCAN+rVV10 was off by 0.38 eV on average (70% of their mean size), and too low in 16. On the same structures the error was 0.30 eV (55%) in rev-vdW-DF2, 0.28 eV (51%) in RPBE. These checks, and any counts of repeated searches, are from calculations in our DFT code, another code. On our DFT code's structures for 81 cases, VASP's barriers and energies differed from that code's by a mean 0.016 eV in r²SCAN+rVV10 (1.4% of their mean size), by 0.009 eV or less in HSE06-D3(BJ) and RPBE (under 1%), and by 0.031 eV in rev-vdW-DF2 (3%). In the 38 quickest of 64 cases that were repeated whole, r²SCAN+rVV10's values differed by a median 0.013 eV (1%). But three of those searches ended with another path or site, and had values up to fourfold, or 1.5 eV, apart. RPBE has no dispersion term, so can put a state that dispersion binds, as it does a large adsorbed molecule, far too high. The methods' agreement is therefore also counted without it."}], "members": [{"member": "Zr(NMe₂)₄", "r²SCAN+rVV10": 0.42, "HSE06-D3(BJ)": 0.36, "rev-vdW-DF2": 0.4, "RPBE": 0.73, "ωB97M-V on a cluster": 0.3}, {"member": "ZrCp(NMe₂)₃", "r²SCAN+rVV10": 0.34, "HSE06-D3(BJ)": 0.26, "rev-vdW-DF2": 0.32, "RPBE": 0.58}], "agreement": {"margin": 0.03, "all methods but RPBE and ωB97M-V on a cluster": {"on_each_member's_sign": {"agree": 2, "disagree": 0}, "on_each_pair's_order": {"agree": 1, "disagree": 0}}, "all methods": {"on_each_member's_sign": {"agree": 2, "disagree": 0}, "on_each_pair's_order": {"agree": 1, "disagree": 0}}, "HSE06-D3(BJ) against r²SCAN+rVV10": {"on_each_member's_sign": {"agree": 2, "disagree": 0}, "on_each_pair's_order": {"agree": 1, "disagree": 0}, "mean_difference": -0.07, "mean_absolute_difference_as_percent_of_the_mean_size": 18.4, "mean_absolute_difference_in_changes_between_members_as_percent_of_their_mean_size": 25.0}, "rev-vdW-DF2 against r²SCAN+rVV10": {"on_each_member's_sign": {"agree": 2, "disagree": 0}, "on_each_pair's_order": {"agree": 1, "disagree": 0}, "mean_difference": -0.02, "mean_absolute_difference_as_percent_of_the_mean_size": 5.3, "mean_absolute_difference_in_changes_between_members_as_percent_of_their_mean_size": 0.0}, "RPBE against r²SCAN+rVV10": {"on_each_member's_sign": {"agree": 2, "disagree": 0}, "on_each_pair's_order": {"agree": 1, "disagree": 0}, "mean_difference": 0.275, "mean_absolute_difference_as_percent_of_the_mean_size": 72.4, "mean_absolute_difference_in_changes_between_members_as_percent_of_their_mean_size": 87.5}}}]}